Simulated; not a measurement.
{"formula": "BaAu2As2", "space_group": "C2/m", "property": "relaxed structure and formation energy", "method": {"name": "r²SCAN", "program": "dft", "known_error": "On compounds other than oxides and halides in our tests, it missed measured formation enthalpies by 0.06 eV per atom and volumes by 1.6% on average. Its competing phases and elements may have used any of our builds. Put on one zero, their energies agreed within 0.13 meV per atom in nine of ten, but about one magnetic run in fifty ended in another state."}, "notes": ["A learned potential took the relaxation's first steps, and DFT finished it. No distortion of lower symmetry was looked for, except any that an order of spins or orbitals brings, so the crystal may be unstable against one.", "The values with spin–orbit coupling rest on a further run, with no atom moved. All the others leave it out.", "The hull is built from a list of measured and predicted phases of these elements, in the same method. Most of those were relaxed by a learned potential and then loosely by DFT, which in a few left the potential's cell as it was.", "In our tests the cohesive energies of 22 transition metals missed by 0.4 eV per atom on average, and a compound carries its elements' errors in proportion.", "The states at the Fermi level are averaged over about 0.1 eV.", "A label such as Au1 counts that element's sites, in the structure's order.", "The formation energy is relative to bcc Ba, fcc Au and black As (not its usual form)."], "structure": {"cell": {"a": 6.794, "b": 6.753, "c": 10.809, "beta": 100.22}, "sites": [["Ba", "4i", 0.1708, 0, 0.2534], ["Au", "4e", 0.25, 0.25, 0], ["Au", "4i", 0.2695, 0, 0.6079], ["As", "4h", 0, 0.2604, 0.5], ["As", "4i", 0.3544, 0, 0.8528]], "relaxed_in": "r²SCAN", "before_relaxation": {"source": "a calculated one from the Alexandria database", "space_group": "C2/m", "cell": {"a": 6.811, "b": 6.765, "c": 11.037, "beta": 101.23}, "sites": [["Ba", "4i", 0.1635, 0, 0.2534], ["Au", "4e", 0.25, 0.25, 0], ["Au", "4i", 0.2753, 0, 0.6132], ["As", "4h", 0, 0.2599, 0.5], ["As", "4i", 0.3653, 0, 0.8556]]}}, "values": {"formation_energy_eV_per_atom": -0.602, "energy_above_hull_meV_per_atom": 74, "cohesive_energy_eV_per_atom": 3.53, "band_gap_eV": 0.0, "states_at_fermi_level_per_eV_per_atom": 0.41, "unenhanced_sommerfeld_coefficient_mJ_per_K2_per_mol_of_atoms": 0.97, "density_g_per_cm3": 9.27, "volume_Å3_per_atom": 24.41, "magnetic_order": "none", "formation_energy_with_spin_orbit_eV_per_atom": -0.606, "band_gap_with_spin_orbit_eV": 0.0, "states_at_fermi_level_with_spin_orbit_per_eV_per_atom": 0.41, "dimensions_of_bonding": 3, "is_polar": false, "nearest_neighbours_Å": {"Au–As": 2.51, "Ba–Au": 3.34}, "neighbours": {"Ba": "9 Au at 3.34 to 3.97 Å and 8 As (3 at 3.55, 4 at 3.56 and 1 at 3.61 Å)", "Au1": "4 As (2 at 2.51 and 2 at 3.33 Å, the nearest two 180° apart), 4 Ba (2 at 3.34 and 2 at 3.97 Å) and 4 Au (2 at 3.38 and 2 at 3.40 Å)", "Au2": "5 As (1 at 2.61, 2 at 2.65 and 2 at 2.66 Å) and 5 Ba at 3.58 to 3.83 Å [distorted AuAs₅ square pyramid]", "As1": "4 Au (2 at 2.65 and 2 at 2.66 Å) and 4 Ba (2 at 3.55 and 2 at 3.56 Å)", "As2": "5 Au (2 at 2.51, 1 at 2.61 and 2 at 3.33 Å) and 4 Ba (1 at 3.55, 2 at 3.56 and 1 at 3.61 Å)"}, "lowest_mixture_of_other_formulas": [{"formula": "BaAu2As4", "space_group": "Fddd", "share_of_atoms": 0.467, "formation_energy_eV_per_atom": -0.517, "structure_is_by_analogy": true}, {"formula": "BaAuAs", "space_group": "P6_3/mmc", "share_of_atoms": 0.4, "formation_energy_eV_per_atom": -1.085, "structure_is_from": "the Materials Project"}, {"formula": "Au", "share_of_atoms": 0.133}], "energy_above_that_mixture_meV_per_atom": 74}, "notes_on_the_results": {"notes": ["Through its 8 As, Ba shares faces with 4 Ba and 5 Au, edges with 4 Ba and 4 Au, and corners with 4 Ba and 12 Au. Through its 4 As, Au1 shares edges with 4 Ba and 6 Au, and corners with 8 Ba and 4 Au (Au–As–Au 120 to 127°). Through its 5 As, Au2 shares faces with 5 Ba, edges with 4 Au, and corners with 4 Ba and 8 Au (Au–As–Au 120 to 129°).", "Another structure of this formula, one built by analogy in space group P2_1/m, lies 19 meV per atom below the crystal. That structure has a formation energy of −0.621 eV per atom and 23.2 Å³ per atom, and is listed with 10 atoms in its primitive cell. On its own mesh of k-points, that structure's gap is zero in r²SCAN.", "No lower state came from starting with parallel or opposed spins."]}, "run_times": {"relaxation_and_ground_state": ["The learned potential PET-MAD, first guess at the structure, which DFT may not use (10 atoms): 14 s on 4 vCPUs (AMD EPYC).", "r²SCAN single point, 4 runs (10 atoms): from 15 s (147 k-points, light settings) to 32 s (48 k-points, spin-polarised) on 4 vCPUs (Intel Xeon), summing to 90 s.", "r²SCAN single point, 9 runs: from 11 s (10 atoms, 147 k-points, spin-polarised, light settings) to 31 s (20 atoms, 72 k-points, spin-polarised, light settings) on 16 vCPUs (Intel Xeon), summing to 3.2 min.", "r²SCAN relaxation (10 atoms, 180 k-points, 6 steps): 17 s on 16 vCPUs (Intel Xeon).", "r²SCAN single point with band energies (10 atoms, 192 k-points, bands at 287 k-points): 20 s on 16 vCPUs (Intel Xeon).", "r²SCAN single point with density of states (10 atoms, 108 k-points, 864-point k-mesh for the density of states): 16 s on 16 vCPUs (Intel Xeon).", "r²SCAN+SOC single point with density of states (10 atoms, 108 k-points, 864-point k-mesh for the density of states): 1.9 min on 16 vCPUs (Intel Xeon).", "Together these used 1.7 vCPU-hours."]}}